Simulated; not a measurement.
{"formula": "C12H12Br2CdN2O2", "space_group": "P-1", "property": "point defect", "of": {"defect": "C vacancy", "site": ["C", "2i", 0.409, 0.8349, 0.5164]}, "method": {"name": "DD-RSH-CAM supercell at one k-point, with the atoms held where r²SCAN+rVV10 left them after a search in PBEsol, and corrected for its size", "program": "VASP 6.6.1, with our DFT code for the band gap and the permittivities, and pydefect 0.10.1 for the correction"}, "notes": ["Charges from +2 to −2 were calculated, in a supercell of 124 atoms whose images lie 10.7 Å apart. There, at one mean-value k-point, away from Γ, VASP relaxed twelve defect structures with PBEsol, and then, with r²SCAN+rVV10, the best at each charge that the defect held. A relaxation stops, often at its first step in the second functional, once it is predicted to gain under 4 meV more in the first or 8 meV in the second, and that gain is counted. One that runs out of steps may have up to 50 meV left. The size correction (after Kumagai and Oba) uses a static permittivity of 4.1 to 5.9 by axis. Of three sites it is on the one that is lowest at a charge of 0, by 0.48 and 1.00 eV in PBEsol. Its other charges were started only there, and on another site its levels may differ. Of the six sites that C has, only three were calculated.", "Only the nearest neighbours are listed, so longer bonds may be left out.", "The remaining notes are on the crystal's structure and ground state.", "The gap in r²SCAN+rVV10 is typically 20 to 30% too narrow, by our tests."], "caution": "Some of these results are doubtful; see the notes after them.", "values": {"host_band_gap_eV": 4.72, "stable_charges": [1, 0], "further_charges_may_be_stable": true, "transition_levels": [{"charges": "+1/0", "above_valence_band_eV": 0.75, "below_conduction_band_eV": 3.97}]}, "structure": {"cell": {"a": 4.011, "b": 7.966, "c": 9.972, "alpha": 83.56, "beta": 83.28, "gamma": 84.32}, "sites": [["N", "2i", 0.0224, 0.2136, 0.7972], ["H", "2i", 0.0359, 0.6003, 0.0653], ["H", "2i", 0.0717, 0.909, 0.6873], ["H", "2i", 0.1689, 0.4154, 0.332], ["H", "2i", 0.1951, 0.5907, 0.7535], ["H", "2i", 0.3896, 0.6125, 0.1505], ["H", "2i", 0.3374, 0.7063, 0.5263], ["Cd", "1a", 0, 0, 0], ["C", "2i", 0.0242, 0.508, 0.7216], ["C", "2i", 0.1151, 0.6182, 0.1634], ["C", "2i", 0.1921, 0.2382, 0.6802], ["C", "2i", 0.264, 0.9472, 0.6072], ["C", "2i", 0.3555, 0.1132, 0.5914], ["C", "2i", 0.409, 0.8349, 0.5164], ["O", "2i", 0.2161, 0.4004, 0.6263], ["Br", "2i", 0.4208, 0.188, 0.1024]], "relaxed_in": "r²SCAN+rVV10", "starting_structure": "a measured one from the Crystallography Open Database"}, "ground_state": {"method": "r²SCAN+rVV10", "program": "our DFT code", "energy_above_hull_meV_per_atom": 217, "magnetic_order": "none"}, "notes_on_the_results": {"notes": ["VASP then ran DD-RSH-CAM on three of the defect's structures and on the perfect cell, with the atoms held. Those are the states that were stable in r²SCAN or might become so, and the hybrid hasn't tested any other charge. The valence-band top is the perfect cell's highest level, moved by r²SCAN's step from its k-point to the true top, and the gap of 4.7 eV is DD-RSH-CAM's by our DFT code. DD-RSH-CAM's share of exact exchange falls from 100% at short range to 30% at long range, which is the inverse of the crystal's electronic permittivity, and is half way between at 0.4 Å.", "A charge of −1 isn't counted, since its last carriers may belong to the host, and stay near the defect only in so small a cell. But it may be a real state of the defect.", "As the Fermi level rises through the gap, the defect's charge seems to go from +1 to 0, then −1. (+1/0) lies 0.75 eV above the valence-band top and 3.97 eV below the conduction-band bottom. (0/−1) isn't settled, and came out 4.36 eV above the valence-band top and 0.37 eV below the conduction-band bottom.", "Counting from the valence-band top, the study from r²SCAN+rVV10's energies, in HSE06's gap of 3.5 eV, has (+1/0) at 0.19 eV. That puts (+1/0) 3.28 eV below HSE06's conduction-band bottom. Not all of that study's levels are settled.", "At a charge of 0, one H atom nearby moves 2.0 Å, into the empty site, and then has 1 C at 1.10 Å, while one other H atom moves 1.5 Å towards the site, and 3 atoms have between them formed 1 C–H bond of 1.10 Å and 1 C–C bond of 1.51 Å. At a charge of −1, with one unpaired electron and 51% of the atoms' spin on two C and two N, one H atom nearby moves 2.0 Å, into the empty site, and then has 1 C at 1.10 Å, while one other H atom moves 1.5 Å towards the site, and 3 atoms have between them formed 1 C–H bond of 1.10 Å and 1 C–C bond of 1.52 Å. At a charge of +1, with one unpaired electron and 61% of the atoms' spin on two N and two C, one H atom nearby moves 2.1 Å, into the empty site, and then has 1 C at 1.11 Å, while one other H atom moves 1.4 Å towards the site, and 3 atoms have between them formed 1 C–H bond of 1.11 Å and 1 C–C bond of 1.50 Å.", "At a charge of −1, DD-RSH-CAM leaves a force of 0.9 eV/Å, net of any in the perfect cell, on an atom, so that state might gain up to some tenths of an eV by relaxing.", "In the study in r²SCAN, the last hole at a charge of +1 is bound hardly more deeply, if at all, than one that traps itself in the perfect crystal, which gains 0.23 eV with its self-interaction avoided. So it may belong or pass to the host, and that charge may not be stable. In our tests on nine oxides of Zn, Cd or main-group metals, DD-RSH-CAM's gap was always wider than the measured one, by 0.7 eV on average. So this gap may be too wide, and levels may lie nearer one edge or both than is given."], "on_the_method": {"known_error": "This sort of defect wasn't checked systematically, but donors' levels deeper than 0.1 eV were 0.4 eV from measured ones on average, and anion vacancies' 0.2 eV."}}, "run_times": {"this_property": ["Our DFT code, r²SCAN DFPT permittivity and Born charges with their ground state (31 atoms, 56 k-points, further k-points of its own for the field's response): 19 s on 16 vCPUs (AMD EPYC).", "Our DFT code, RPA@r²SCAN dielectric matrix at one q-point with its ground state (31 atoms, 2 k-points, 1,307 empty bands, 150 eV screening cutoff): 36 s on 16 vCPUs (Intel Xeon).", "Our DFT code, DD-RSH-CAM single point (31 atoms, 36 k-points): 3.0 min on 16 vCPUs (Intel Xeon).", "Our DFT code, DD-RSH-CAM's screened stand-in single point with band energies (31 atoms, 36 k-points, bands at 2 k-points): 3.9 min on 16 vCPUs (Intel Xeon).", "Our DFT code, r²SCAN single point, 2 runs (31 atoms): 7 s (36 k-points) and 19 s (144 k-points) on 16 vCPUs (AMD EPYC).", "Our DFT code, r²SCAN single point with band energies, 3 runs (31 atoms, 36 k-points): from 6 s (bands at 15 k-points) to 15 s (bands at 114 k-points) on 16 vCPUs (AMD EPYC), summing to 30 s.", "Our DFT code, HSE06 single point with band energies (31 atoms, 36 k-points, bands at 2 k-points): 3.4 min on 16 vCPUs (AMD EPYC).", "Our DFT code, r²SCAN single point with band energies (31 atoms, 64 k-points, bands at 4 k-points): 8 s on 16 vCPUs (AMD EPYC).", "Our DFT code, r²SCAN DFPT Γ-point phonons, permittivity and Born charges with their ground state (31 atoms, 56 k-points, further k-points of its own for the field's response): 85 s on 16 vCPUs (AMD EPYC).", "pydefect, finite-size charge corrections, 13 runs: 2 to 4 s each on 4 vCPUs, summing to 37 s.", "Its runs, timed or not, include those on the perfect crystal, and the semilocal search for the defect's structures."]}}